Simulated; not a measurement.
{"formula": "ZnGa2O4", "space_group": "Fd-3m", "property": "the optical frequencies, with the atoms that move in each", "method": {"name": "lattice dynamics at Γ, starting from the crystal as relaxed in HSE06+D3", "program": "our DFT code", "run_in": "HSE06+D3", "as_run": ["Our DFT code calculated the vibrations at Γ by perturbation theory in HSE06+D3, for the relaxed crystal."], "in_general": "The harmonic frequencies at the zone centre of the primitive cell are calculated in the ground state's own method and magnetic order, for a metal or an insulator. They leave out the longitudinal shift, anharmonicity and the rest of the zone, so they can't show that a crystal is stable. Against 15 or more crystals' measurements, r²SCAN's and HSE06's highest frequency was typically 2 or 3% off, more if soft. Our DFT code gives the force constants, or VASP the forces on displaced atoms, from which our own scripts take them. The scripts impose the crystal's symmetry and the acoustic sum rule, and find the modes."}, "notes": ["Our DFT code calculated the vibrations at Γ by perturbation theory in HSE06+D3, for the relaxed crystal."], "values": {"lowest_optical_vibration_at_Γ_in_cm⁻¹": 136, "highest_vibration_at_Γ_without_the_longitudinal_shift_in_cm⁻¹": 735}, "structure": {"origin_choice": 2, "cell": {"a": 8.281}, "sites": [["Zn", "8a", 0.125, 0.125, 0.125], ["Ga", "16d", 0.5, 0.5, 0.5], ["O", "32e", 0.2616, 0.2616, 0.2616]], "relaxed_in": "HSE06+D3", "starting_structure": "a calculated one from the Materials Project"}, "notes_on_the_results": {"notes": ["Optical vibrations at Γ in cm⁻¹, each with the element that has the largest share of its kinetic energy: 136 (×3, 93% Ga), 178 (×3, 54% Zn), 190 (×3, 94% Zn), 224 (×2, 99% Ga), 338 (×3, 100% O), 339 (×3, 71% Ga), 376 (×2, 100% O), 406 (×3, 68% O), 413 (99% Ga), 434 (×3, 93% O), 480 (×3, 95% O), 570 (×2, 99% O), 577 (×3, 91% O), 627 (×3, 99% O), 718 (99% O), 735 (100% O). In a polar crystal these are the transverse frequencies.", "Each element's frequency in cm⁻¹, if one of its atoms moved in every primitive cell, all in step, with the other atoms held, as a root mean square over sites and directions: Zn 217, Ga 271 and O 499. The root mean square of all the frequencies at Γ, with the three acoustic ones as zero, is 412 cm⁻¹."]}, "run_times": {"this_calculation": ["Our DFT code, HSE06+D3 DFPT Γ-point phonons with their ground state (14 atoms, 4×4×4 k-mesh): 9.4 min on 16 vCPUs (Intel Xeon)."]}}